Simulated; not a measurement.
{"formula": "C4H8B8N2", "space_group": "C2/c", "property": "spin–orbit splittings at the band edges", "method": {"name": "r²SCAN with spin–orbit coupling", "program": "dft", "known_error": "In our tests on 11 semiconductors with no atom heavier than tellurium, r²SCAN's split-off energies were typically 5% under the measured ones (in Carrier and Wei, arXiv:cond-mat/0403409), while its gaps are usually too narrow, and its spin splittings have had only one test against measurement (Sakano et al., arXiv:1205.3005)."}, "notes": ["The bands, and so the gap, were made self-consistent with spin–orbit coupling, with no atom moved.", "The crystal has an inversion, which with time reversal keeps every level twofold, so no band's spins are split.", "Coordinates of k are in the reciprocal axes of the conventional cell.", "The remaining notes are on the crystal's structure and ground state.", "In a crystal of molecules, the gap in r²SCAN+rVV10 was typically 35 to 45% narrower than by G₀W₀ in our tests."], "structure": {"cell": {"a": 16.077, "b": 6.252, "c": 11.317, "beta": 129.49}, "sites": [["C", "8f", 0.0898, 0.2259, 0.2206], ["C", "8f", 0.1661, 0.2349, 0.1962], ["H", "8f", 0.0119, 0.1267, 0.6249], ["H", "8f", 0.0673, 0.3694, 0.5217], ["H", "8f", 0.1216, 0.4223, 0.8314], ["H", "8f", 0.1985, 0.0749, 0.4761], ["B", "8f", 0.0096, 0.0311, 0.1799], ["B", "8f", 0.0335, 0.3052, 0.4005], ["B", "8f", 0.0701, 0.4199, 0.2939], ["B", "8f", 0.113, 0.1437, 0.374], ["N", "8f", 0.2279, 0.2516, 0.1763]], "relaxed_in": "r²SCAN+rVV10", "starting_structure": "a measured one from the Crystallography Open Database"}, "values": {"r²SCAN_gap_without_the_coupling_eV": 4.77, "r²SCAN_gap_with_the_coupling_eV": 4.76, "valence_top_at": "Γ", "conduction_bottom_at": "zone-boundary point k = (0.5, 0.5, −0.5)", "valence_spin_splitting_meV": 0, "valence_spin_splitting_coefficient_α_eV_Å": 0, "conduction_spin_splitting_meV": 0, "conduction_spin_splitting_coefficient_α_eV_Å": 0}, "ground_state": {"method": "r²SCAN+rVV10", "program": "dft", "energy_above_hull_meV_per_atom": 450, "magnetic_order": "none"}, "notes_on_the_results": {"notes": ["Without the coupling, neither edge is a threefold level that lies clear of the other bands, so no split-off energy is given.", "The remaining notes are on the crystal's structure and ground state.", "Its volume ends 7% smaller than in the measured structure from which it began. The calculation leaves out thermal and zero-point expansion."]}, "run_times": {"this_property": ["r²SCAN single point (44 atoms, 24 k-points): 8 s on 4 vCPUs (Intel Xeon).", "r²SCAN single point (44 atoms, 96 k-points): 11 s on 16 vCPUs (Intel Xeon).", "r²SCAN single point with band energies, 2 runs (44 atoms, 24 k-points): 8 s (bands at 13 k-points) and 25 s (bands at 65 k-points) on 16 vCPUs (Intel Xeon).", "r²SCAN+SOC single point with band energies (44 atoms, 24 k-points, with a search for the band edges over many further k-points): 26 s on 16 vCPUs (Intel Xeon).", "Together these used 19 vCPU-minutes."]}}